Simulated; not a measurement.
{"title": "Selective deposition: binding and first reactions of Hf(NEtMe)₄ [tetrakis(ethylmethylamido)hafnium] on Si(100)-(2×1), with one NH₂ and one H on each dimer, and every NH₂ on the same side of the row", "notation": "A star marks what is bound to the surface. NEtMe is ethylmethylamido.", "series": [{"series": "Selective deposition: Hf(NEtMe)₄ [tetrakis(ethylmethylamido)hafnium] on each surface", "what_changes": "the surface"}, {"series": "Selective deposition: each precursor on Si(100)-(2×1), with one NH₂ and one H on each dimer, and every NH₂ on the same side of the row", "what_changes": "the precursor"}], "method": {"slab": "The slab was cut from the bulk crystal, with 7 atomic layers and an H-capped back. The lowest 2 layers and their H are held. The top's arrangement is the lowest in DFT of several that annealing with the learned potential PET-MAD-S proposed. For this record DFT relaxed all but the 32 held atoms of the slab's 88 (Si₅₆N₄H₂₈), in a periodic cell of 10.87 by 10.87 Å at 90° (1.18 nm²) that is 35 Å high.", "dft": "Plane-wave PAW DFT, with a cutoff of 510 eV (around which the plane waves fade out), a 2×2 mesh of k-points shifted from Γ by 0.5 and 0.5 of a step, Gaussian smearing of 0.01 eV and a dipole correction. Each gas is one molecule in a box, at the same cutoff. Structures were converged on r²SCAN+rVV10's own forces, to 0.03 eV/Å unless a doubt says otherwise, by our optimiser, in which a learned potential only chooses the next point. Each energy is then a single point with a search for lower electronic states, magnetic ones included. The values in HSE06-D3(BJ), optB88-vdW, rev-vdW-DF2 and ωB97M-V are such single points on r²SCAN+rVV10's structures, and not those methods' own minima or saddles. The values on a finer k-mesh are single points on the same structures.", "search_for_poses": "Poses of the whole molecule were proposed by the learned potential PET-MAD-S 1.6.0 and another learned potential, from 240 starts and by brief heating. DFT relaxed 7 of the lowest. The bound state is the lowest that stayed whole, of those and of the reactions' own starts, and a lower one may exist.", "search_for_reactions": "The sorts of reaction were chosen by rule, from the molecule's groups and the face's sites. Each was searched with the potential PET-MAD (PET-MAD-S 1.6, learned from r²SCAN without spin), with D3(BJ) added, from many docked starts at a few sites of each kind and from the lowest poses, by climbing from half-made bonds and by driving them. A second search with a learned potential proposed further paths. DFT followed the likeliest paths of the likeliest sorts, going by their tops and by how firmly their products are held. A product is its own path's, and a lower one may lie at another site. A saddle has a negative curvature in DFT, and was followed down on both sides. No barrier was searched for between the gas, the bound state and a path's own start. A lower path, or another reaction altogether, may exist.", "warnings": "The optimiser's points go through the program's interface for dynamics, which can warn of a trajectory's energy whenever the search jumps to an unrelated structure. A real change of electronic state at a given structure shows against its single point, and is then listed as a doubt.", "states": "All of these are r²SCAN+rVV10's, unless a key names another method. An atom's number is its place in the cell, and a bonded neighbour is any atom within about 1.3 times the sum of the covalent radii, which at a saddle can be a mere contact. Energies count from the surface before the step, with any arriving gas far away. An imaginary wavenumber is from DFT's curvature along a direction that the optimiser's model gave, so its size is a lower limit. Bader's charges are left out where their basins were doubtful, and on a slab with covalent bonds between like atoms, where their signs can mislead. Löwdin's are on another scale, and are too positive by the electrons that their orbitals miss, as their mean shows. A slab's gap and edges are those of the whole thin slab at its k-points, surface states and underside included, so they aren't the material's own. Those points omit Γ, so they can overstate even the slab's gap, and serve only to compare states. Where a molecule has no bound empty level, its LUMO is a state of its box. The dipole is the whole cell's, and is positive where its positive end is on top. Lists of vibrations hold the other atoms still, and so can give a smaller imaginary one. Positions are those of the molecule and the atoms that hold it, with the vacuum along +z."}, "known_errors": ["This method's transition states missed our check against measurements: r²SCAN+rVV10 put 18 of 19, mostly of small molecules on silicon and metals, lower against the gas than experiments do, and was off by 0.38 eV on average (76% of their mean size, or 3.7 decades in a rate at 250 °C), and rev-vdW-DF2 by 0.30 eV (59%). A second check judged r²SCAN+rVV10's mean errors by pass marks that we fixed beforehand. Its measurements are mostly of small molecules, and its desorptions mostly of weakly bound ones, near 200 K. The 55 free-energy barriers to desorption from metals were 22% off, mostly too high, which passes, but is no better than guessing one value for all (rev-vdW-DF2 was 30% off, mostly too low, and misses). Without Au and Ag r²SCAN+rVV10's error is 32%, which would miss. The 31 on bare oxides and graphite were 18% off, which passes (rev-vdW-DF2 was 29% off, and misses). The 20 prefactors of desorption were 1.5 decades off, mostly too high, which only just passes, but is no better than guessing one value for all. The 16 free-energy barriers to a first reaction on metals were 26% off, mostly too low, which misses (rev-vdW-DF2 was 26% off, mostly too low, and misses). The 14 free-energy barriers to a layer's decomposition on metals were 51% off, mostly too high, which misses, and is no better than guessing one value for all (rev-vdW-DF2 was 50% off, and misses). The worst was four times too high, in a perfect layer that left its fragments no free site, and 3 more layers gave no value. The 10 chances that a precursor reacts at a collision were 4.2 decades off, too high in 8, which misses, and is no better than guessing one value for all (rev-vdW-DF2 was 4.0 decades off, too high in 8, and misses). About half of those references are our estimates from the dose that saturates a face, whereas the calculation is for its best site. The 12 chances that H₂ or CH₄ reacts at a collision with a metal were 1.6 decades off, too high in 12, which passes (rev-vdW-DF2 was 1.0 decades off, too high in 10, and passes). The 43 full layers' densities were 27% off, which misses. On metals the outcome was right for 42 of 43 molecules that react on heating, and 18 of 27 that leave whole, which misses. Another 5 of its slowest cases hadn't ended. No rate was checked for a precursor of Mo, Ru or Hf, on a native oxide, or for any precursor on a layer.", "In r²SCAN+rVV10, 39 bound states moved by 0.02 eV on average (1% of the binding), and by 0.2 eV at most. The tops of 34 fastest reactions moved by 0.11 eV (11% of the barrier): four were lower by 0.1 to 0.5 eV, and three were higher, the worst by 0.8 and 1.2 eV. Once a slower reaction's top fell by 0.5 eV, which made it the fastest. Both searches share their potentials and their rules for sites, so they can miss the same path.", "Outside the rates, energies are electronic ones, extrapolated to no smearing, with no zero-point, thermal or entropy terms and no spin–orbit coupling. They hold for this slab and coverage, and the slab's size wasn't varied for this case.", "The face is one ideal slab, without steps, defects or impurities other than any that its description names, and it carries one such molecule in each cell.", "These are calculated steps on ideal slabs, and no forecast of whether or where a film grows, even where the methods agree. A rule that we built on such steps called 22 of 50 published cases of selective deposition rightly (44%), where always saying “no selectivity” gets 25."], "doubts": ["Some of these results are doubtful; see the notes after them."], "binding": {"value": {"quantity": "adsorption energy, which is negative where it binds. With its sign turned it's the barrier to desorption, if none lies in the way of adsorption", "eV": {"r²SCAN+rVV10": -0.98, "HSE06-D3(BJ)": -1.04, "optB88-vdW": -1.21, "rev-vdW-DF2": -0.85, "ωB97M-V": -1.12, "r²SCAN+rVV10 on a finer k-mesh": -0.98}, "agreement": "The slab's 5 methods with dispersion agree on the sign, and span 0.36 eV, or 37% of r²SCAN+rVV10's value."}, "relaxed_poses_above_the_lowest_in_r²SCAN+rVV10_eV": "0.00, 0.02, 0.03, 0.10, 0.13, 0.18, 0.20. These are the relaxations' own energies, before any search for a lower magnetic state.", "held_by": "1 bond between its Hf and the face's N and 1 hydrogen bond between its N and the face's H", "shortest_distances_Å": {"its Hf to the face's N": 2.59, "its N to the face's H": 2.12}, "states": {"the surface alone": {"bonded_neighbours_Å": {"N73": "H75 1.01, H74 1.01, Si49 1.74", "H75": "N73 1.01"}, "loewdin_charges_e": {"N73": -0.86, "H75": 0.33, "mean of all atoms": 0.04}, "gap_eV": {"r²SCAN+rVV10": 1.51, "HSE06-D3(BJ)": 1.96}, "band_edges_from_the_vacuum_eV": {"r²SCAN+rVV10": {"highest_filled": -4.52, "lowest_empty": -3.01}, "HSE06-D3(BJ)": {"highest_filled": -4.82, "lowest_empty": -2.85}}, "dipole_e_Å": 0.43}, "the free molecule": {"bonded_neighbours_Å": {"Hf89": "N104 2.03, N92 2.04, N128 2.05, N116 2.05"}, "loewdin_charges_e": {"Hf89": 1.3, "mean of all atoms": 0.03}, "homo_lumo_gap_eV": {"r²SCAN+rVV10": 4.32, "HSE06-D3(BJ)": 4.78}}, "the bound molecule": {"bonded_neighbours_Å": {"N73": "H74 1.02, H75 1.02, Si49 1.81, Hf89 2.59", "H75": "N73 1.02", "Hf89": "N104 2.04, N116 2.06, N92 2.09, N128 2.09, N73 2.59"}, "loewdin_charges_e": {"N73": -0.8, "H75": 0.32, "Hf89": 1.29, "mean of all atoms": 0.03}, "gap_eV": {"r²SCAN+rVV10": 1.32, "HSE06-D3(BJ)": 1.98}, "dipole_e_Å": 0.26}}, "vibrations": {"method": "r²SCAN+rVV10, harmonic, with imaginary wavenumbers written as negative", "moving_atoms": "C12H35HfN5", "zero_point_energy_less_the_reactants_eV": 0.07, "wavenumbers_per_cm": [3490, 3420, 3185, 3101, 3098, 3094, 3092, 3091, 3088, 3084, 3076, 3069, 3056, 3055, 3046, 3037, 3030, 3019, 3014, 3013, 3005, 2979, 2969, 2961, 2942, 2937, 2933, 2927, 2914, 2912, 2911, 2904, 2898, 2895, 2892, 1542, 1512, 1508, 1506, 1505, 1503, 1497, 1496, 1493, 1492, 1485, 1481, 1480, 1479, 1475, 1473, 1468, 1466, 1460, 1455, 1454, 1444, 1441, 1438, 1430, 1396, 1395, 1384, 1382, 1376, 1374, 1370, 1364, 1335, 1333, 1301, 1289, 1262, 1240, 1236, 1228, 1220, 1173, 1164, 1158, 1157, 1133, 1129, 1125, 1122, 1109, 1104, 1098, 1096, 1083, 1082, 1066, 1058, 1034, 1030, 998, 992, 951, 899, 889, 883, 879, 876, 808, 802, 799, 790, 720, 571, 558, 554, 503, 492, 442, 426, 424, 405, 372, 334, 315, 308, 304, 299, 284, 279, 275, 263, 253, 241, 236, 233, 226, 225, 207, 198, 195, 183, 172, 163, 146, 141, 134, 131, 122, 111, 108, 99, 93, 90, 79, 70, 64, 52, 48, 44, 36, 33, 19, 15]}, "positions_Å": "Si49 3.20 4.96 14.94; N73 2.59 5.61 16.51; H74 1.57 5.64 16.47; H75 2.86 6.58 16.59; Hf89 2.50 5.45 19.10; C90 6.25 5.76 20.87; C91 5.22 6.61 20.12; N92 4.54 5.90 19.03; C93 5.50 5.35 18.10; H94 5.80 4.84 21.25; H95 7.10 5.49 20.24; H96 6.64 6.33 21.73; H97 5.74 7.50 19.71; H98 4.47 6.97 20.82; H99 5.05 5.18 17.11; H100 6.35 6.03 17.94; H101 5.93 4.39 18.42; C102 2.19 7.42 22.72; C103 1.43 6.34 21.96; N104 2.26 5.50 21.13; C105 2.99 4.51 21.90; H106 2.66 8.12 22.03; H107 2.97 7.00 23.36; H108 1.52 7.99 23.37; H109 0.88 5.71 22.69; H110 0.67 6.82 21.34; H111 3.71 4.95 22.59; H112 3.55 3.84 21.23; H113 2.30 3.88 22.49; C114 2.56 8.95 18.84; C115 1.16 8.38 19.00; N116 1.11 6.95 18.79; C117 -0.26 6.48 18.72; H118 2.94 8.78 17.83; H119 3.26 8.49 19.54; H120 2.57 10.03 19.02; H121 0.77 8.64 20.00; H122 0.50 8.89 18.28; H123 -0.29 5.40 18.53; H124 -0.82 6.96 17.91; H125 -0.82 6.66 19.66; C126 -0.11 3.14 20.19; C127 1.17 2.54 19.64; N128 1.94 3.45 18.82; C129 3.05 2.74 18.20; H130 -0.62 2.42 20.85; H131 -0.81 3.40 19.39; H132 0.10 4.04 20.77; H133 0.92 1.64 19.04; H134 1.78 2.16 20.48; H135 2.70 2.02 17.45; H136 3.65 2.17 18.94; H137 3.73 3.42 17.69"}, "reactions": [{"sort": "exchange of its NEtMe with the face's N–H", "equation": "N–H* + Hf(NEtMe)₄ → N–Hf(NEtMe)₃* + HNEtMe", "reacting_bonds": {"where_the_path's_search_began": "at an NH₂ bonded to one Si, with that group's own hydrogen", "bonds_to_form": ["H74–N116", "Hf89–N73"], "bonds_to_break": ["N73–H74"], "bonds_free_to_break_or_stay": ["Hf89–N116"]}, "outcome": "One saddle was found on the path. The product has a lower form, which DFT relaxed from another start, and the way to it wasn't calculated.", "doubts": ["Some of these results are doubtful; see the notes after them."], "values": [{"quantity": "barrier, from the bound molecule to the highest saddle", "eV": {"r²SCAN+rVV10": 0.33, "HSE06-D3(BJ)": 0.32, "optB88-vdW": 0.34, "rev-vdW-DF2": 0.32, "ωB97M-V": 0.41, "r²SCAN+rVV10 on a finer k-mesh": 0.33}, "agreement": "The slab's 5 methods with dispersion span 0.09 eV, or 27% of r²SCAN+rVV10's value."}, {"quantity": "energy of the highest saddle, from the reactants apart", "eV": {"r²SCAN+rVV10": -0.65, "HSE06-D3(BJ)": -0.72, "optB88-vdW": -0.86, "rev-vdW-DF2": -0.53, "ωB97M-V": -0.71, "r²SCAN+rVV10 on a finer k-mesh": -0.65}, "agreement": "The slab's 5 methods with dispersion agree on the sign, and span 0.33 eV, or 51% of r²SCAN+rVV10's value."}, {"quantity": "reaction energy with all the products on the surface, from the reactants apart", "eV": {"r²SCAN+rVV10": -1.29, "HSE06-D3(BJ)": -1.37, "optB88-vdW": -1.5, "rev-vdW-DF2": -1.12, "ωB97M-V": -1.49, "r²SCAN+rVV10 on a finer k-mesh": -1.29}, "agreement": "The slab's 5 methods with dispersion agree on the sign, and span 0.38 eV, or 29% of r²SCAN+rVV10's value."}, {"quantity": "reaction energy with the by-product in the gas, from the reactants apart", "eV": {"r²SCAN+rVV10": -0.56, "HSE06-D3(BJ)": -0.77, "optB88-vdW": -0.75, "rev-vdW-DF2": -0.54, "ωB97M-V": -0.67, "r²SCAN+rVV10 on a finer k-mesh": -0.56}, "agreement": "The slab's 5 methods with dispersion agree on the sign, and span 0.23 eV, or 41% of r²SCAN+rVV10's value."}, {"quantity": "the same, with the product in its settled form", "eV": {"r²SCAN+rVV10": -0.87, "HSE06-D3(BJ)": -1.01, "optB88-vdW": -1.03, "rev-vdW-DF2": -0.8, "ωB97M-V": -0.99, "r²SCAN+rVV10 on a finer k-mesh": -0.87}, "agreement": "The slab's 5 methods with dispersion agree on the sign, and span 0.23 eV, or 26% of r²SCAN+rVV10's value."}, {"quantity": "desorption energy of the by-product, which includes the surface's relaxation afterwards, with no barrier searched for", "eV": {"r²SCAN+rVV10": 0.73, "HSE06-D3(BJ)": 0.6, "optB88-vdW": 0.75, "rev-vdW-DF2": 0.58, "ωB97M-V": 0.83, "r²SCAN+rVV10 on a finer k-mesh": 0.73}, "agreement": "The slab's 5 methods with dispersion agree on the sign, and span 0.25 eV, or 34% of r²SCAN+rVV10's value."}], "states": [{"state": "the path's start", "is": "a minimum", "energy_eV": -0.95, "lengths_Å": {"H74–N116": 2.08, "Hf89–N73": 2.61, "N73–H74": 1.03, "Hf89–N116": 2.08}, "bonded_neighbours_Å": {"N73": "H75 1.02, H74 1.03, Si49 1.79, Hf89 2.61", "H74": "N73 1.03", "Hf89": "N104 2.04, N92 2.07, N128 2.08, N116 2.08, N73 2.61", "N116": "C115 1.45, C117 1.45, Hf89 2.08"}, "loewdin_charges_e": {"N73": -0.83, "H74": 0.31, "Hf89": 1.31, "N116": -0.45, "mean of all atoms": 0.03}, "gap_eV": {"r²SCAN+rVV10": 1.44, "HSE06-D3(BJ)": 2.0}, "dipole_e_Å": 0.32}, {"state": "the saddle", "is": "a saddle", "energy_eV": -0.65, "lengths_Å": {"H74–N116": 1.37, "Hf89–N73": 2.37, "N73–H74": 1.25, "Hf89–N116": 2.24}, "angles_deg": {"N73–H74–N116": 153, "Hf89–N116–H74": 72, "H74–N73–Hf89": 68, "N116–Hf89–N73": 67}, "imaginary_wavenumber_per_cm": 1130, "bonded_neighbours_Å": {"N73": "H75 1.03, H74 1.25, Si49 1.75, Hf89 2.37", "H74": "N73 1.25, Hf89 2.23", "Hf89": "N104 2.04, N128 2.06, N92 2.06, N116 2.24, N73 2.37, H74 2.23", "N116": "C115 1.46, C117 1.46, Hf89 2.24"}, "loewdin_charges_e": {"N73": -0.89, "H74": 0.28, "Hf89": 1.36, "N116": -0.43, "mean of all atoms": 0.03}, "gap_eV": {"r²SCAN+rVV10": 1.55, "HSE06-D3(BJ)": 2.0}, "dipole_e_Å": 0.56}, {"state": "the path's end", "is": "a minimum", "energy_eV": -1.29, "lengths_Å": {"H74–N116": 1.02, "Hf89–N73": 2.16, "N73–H74": 2.24, "Hf89–N116": 2.4}, "bonded_neighbours_Å": {"N73": "H75 1.03, Si49 1.72, Hf89 2.16", "H74": "N116 1.02", "Hf89": "N128 2.06, N92 2.07, N104 2.08, N73 2.16, N116 2.40", "N116": "H74 1.02, C117 1.47, C115 1.48, Hf89 2.40"}, "loewdin_charges_e": {"N73": -0.93, "H74": 0.31, "Hf89": 1.32, "N116": -0.35, "mean of all atoms": 0.03}, "gap_eV": {"r²SCAN+rVV10": 1.53, "HSE06-D3(BJ)": 1.98}, "dipole_e_Å": 0.69}, {"state": "the surface after the step", "is": "a minimum", "lengths_Å": {"Hf89–N73": 2.04}, "bonded_neighbours_Å": {"N73": "H75 1.03, Si49 1.73, Hf89 2.04", "Hf89": "N104 2.02, N73 2.04, N92 2.05, N128 2.05, C129 2.85"}, "loewdin_charges_e": {"N73": -0.89, "Hf89": 1.32, "mean of all atoms": 0.04}, "gap_eV": {"r²SCAN+rVV10": 1.54, "HSE06-D3(BJ)": 1.99}, "band_edges_from_the_vacuum_eV": {"r²SCAN+rVV10": {"highest_filled": -4.19, "lowest_empty": -2.65}, "HSE06-D3(BJ)": {"highest_filled": -4.48, "lowest_empty": -2.49}}, "dipole_e_Å": 0.68}, {"state": "the leaving gas", "is": "a molecule of C₃H₉N", "lengths_Å": {"H74–N116": 1.01}, "bonded_neighbours_Å": {"H74": "N116 1.01", "N116": "H74 1.01, C117 1.45, C115 1.45"}, "loewdin_charges_e": {"H74": 0.3, "N116": -0.41, "mean of all atoms": 0.04}, "homo_lumo_gap_eV": {"r²SCAN+rVV10": 5.16, "HSE06-D3(BJ)": 5.6}}, {"state": "the settled product", "bonded_neighbours_Å": {"N73": "H75 1.02, Si49 1.72, Hf89 2.12", "Hf89": "N128 2.04, N92 2.07, N104 2.07, N73 2.12, N86 2.50"}, "loewdin_charges_e": {"N73": -0.91, "Hf89": 1.35, "mean of all atoms": 0.04}, "gap_eV": {"r²SCAN+rVV10": 1.36, "HSE06-D3(BJ)": 1.95}, "dipole_e_Å": 0.36}], "vibrations_at_its_top": {"method": "r²SCAN+rVV10, harmonic, with imaginary wavenumbers written as negative", "moving_atoms": "C12H35HfN5", "zero_point_energy_less_the_reactants_eV": -0.03, "wavenumbers_per_cm": [3321, 3264, 3116, 3097, 3097, 3091, 3088, 3088, 3086, 3083, 3078, 3066, 3053, 3049, 3033, 3021, 3016, 3010, 3010, 3008, 2985, 2984, 2976, 2971, 2947, 2941, 2937, 2934, 2929, 2928, 2921, 2920, 2909, 2895, 1636, 1573, 1513, 1511, 1506, 1499, 1497, 1496, 1495, 1491, 1489, 1485, 1483, 1482, 1480, 1477, 1474, 1471, 1469, 1460, 1459, 1452, 1442, 1440, 1436, 1433, 1399, 1395, 1383, 1380, 1375, 1374, 1364, 1355, 1335, 1324, 1298, 1290, 1253, 1241, 1233, 1229, 1225, 1170, 1165, 1162, 1155, 1135, 1125, 1121, 1117, 1114, 1110, 1096, 1094, 1086, 1085, 1073, 1066, 1065, 1030, 1025, 993, 979, 897, 890, 883, 881, 807, 806, 798, 791, 709, 701, 674, 564, 557, 504, 504, 457, 450, 436, 430, 392, 326, 316, 307, 296, 284, 282, 271, 264, 257, 255, 254, 238, 229, 217, 211, 201, 192, 177, 170, 164, 156, 152, 142, 131, 127, 117, 110, 109, 103, 88, 83, 80, 72, 67, 64, 59, 49, 43, 25, 23, -1127]}, "positions_Å": {"the saddle": "Si49 3.22 4.87 15.04; N73 2.77 4.96 16.73; H74 3.67 4.44 17.44; H75 1.95 4.35 16.84; Hf89 2.82 5.87 18.92; C90 -1.08 7.07 18.71; C91 -0.25 5.89 18.21; N92 0.81 5.46 19.12; C93 0.26 4.73 20.25; H94 -1.56 6.84 19.67; H95 -0.44 7.95 18.85; H96 -1.87 7.32 18.00; H97 0.19 6.15 17.24; H98 -0.93 5.04 18.02; H99 1.05 4.43 20.93; H100 -0.46 5.33 20.83; H101 -0.27 3.82 19.91; C102 3.70 4.12 22.62; C103 4.27 5.24 21.74; N104 3.29 5.89 20.90; C105 2.45 6.81 21.66; H106 4.49 3.68 23.23; H107 3.26 3.34 22.00; H108 2.93 4.50 23.29; H109 4.76 5.99 22.39; H110 5.05 4.82 21.10; H111 1.85 6.31 22.44; H112 1.73 7.32 21.00; H113 3.05 7.59 22.15; C114 3.08 2.32 19.07; C115 4.45 2.97 19.10; N116 4.41 4.33 18.59; C117 5.74 4.88 18.40; H118 2.70 2.26 18.05; H119 2.36 2.90 19.66; H120 3.12 1.31 19.49; H121 4.86 2.94 20.12; H122 5.14 2.37 18.48; H123 5.69 5.85 17.88; H124 6.37 4.22 17.79; H125 6.27 5.06 19.35; C126 5.06 8.59 19.95; C127 3.83 8.94 19.13; N128 3.26 7.81 18.40; C129 2.40 8.27 17.32; H130 5.42 9.48 20.47; H131 5.87 8.24 19.30; H132 4.84 7.81 20.68; H133 4.10 9.72 18.40; H134 3.07 9.40 19.77; H135 2.98 8.78 16.54; H136 1.64 8.98 17.67; H137 1.89 7.44 16.84", "the surface after the step": "Si49 3.21 4.89 15.02; N73 2.63 5.05 16.64; H75 1.90 4.32 16.73; Hf89 2.68 5.70 18.58; C90 -1.14 7.17 18.90; C91 -0.36 5.99 18.33; N92 0.73 5.50 19.17; C93 0.25 4.81 20.35; H94 -1.60 6.91 19.86; H95 -0.48 8.02 19.05; H96 -1.94 7.46 18.21; H97 0.04 6.26 17.35; H98 -1.07 5.16 18.14; H99 1.06 4.30 20.86; H100 -0.24 5.48 21.07; H101 -0.49 4.04 20.08; C102 4.44 2.15 19.11; C103 4.88 3.61 19.16; N104 3.87 4.51 19.70; C105 3.76 4.48 21.14; H106 5.24 1.52 18.70; H107 3.56 2.04 18.48; H108 4.20 1.77 20.11; H109 5.80 3.71 19.75; H110 5.13 3.93 18.15; H111 3.39 3.52 21.52; H112 3.08 5.26 21.50; H113 4.74 4.67 21.62; C126 5.30 7.69 20.17; C127 4.19 8.47 19.49; N128 3.34 7.64 18.66; C129 2.43 8.45 17.86; H130 5.93 8.36 20.76; H131 5.93 7.20 19.42; H132 4.90 6.92 20.83; H133 4.63 9.27 18.88; H134 3.58 8.99 20.25; H135 2.97 9.08 17.14; H136 1.81 9.12 18.48; H137 1.75 7.82 17.27"}, "notes_on_the_results": {"doubts": ["In the saddle the molecule comes within 2.8 Å of its periodic image, so the values are those of a crowded layer."]}}, {"sort": "exchange of its NEtMe with the face's Si–H", "equation": "Si–H* + Hf(NEtMe)₄ → Si–Hf(NEtMe)₃* + HNEtMe", "reacting_bonds": {"where_the_path's_search_began": "at a SiH bonded to three Si, with that group's own hydrogen", "bonds_to_form": ["H80–N92", "Hf89–Si52"], "bonds_to_break": ["Si52–H80"], "bonds_free_to_break_or_stay": ["Hf89–N92"]}, "outcome": "One saddle was found on the path. The product has a lower form, which a learned potential found and DFT relaxed, and the way to it wasn't calculated.", "doubts": ["Some of these results are doubtful; see the notes after them."], "values": [{"quantity": "barrier, from the bound molecule to the highest saddle", "eV": {"r²SCAN+rVV10": 1.12, "HSE06-D3(BJ)": 1.02, "optB88-vdW": 1.09, "rev-vdW-DF2": 1.01, "ωB97M-V": 1.4, "r²SCAN+rVV10 on a finer k-mesh": 1.12}, "agreement": "The slab's 5 methods with dispersion span 0.39 eV, or 35% of r²SCAN+rVV10's value."}, {"quantity": "energy of the highest saddle, from the reactants apart", "eV": {"r²SCAN+rVV10": 0.15, "HSE06-D3(BJ)": -0.02, "optB88-vdW": -0.12, "rev-vdW-DF2": 0.16, "ωB97M-V": 0.28, "r²SCAN+rVV10 on a finer k-mesh": 0.15}, "agreement": "The slab's 5 methods with dispersion disagree on the sign, and span 0.40 eV, or 267% of r²SCAN+rVV10's value."}, {"quantity": "reaction energy with all the products on the surface, from the reactants apart", "eV": {"r²SCAN+rVV10": -0.28, "HSE06-D3(BJ)": -0.5, "optB88-vdW": -0.48, "rev-vdW-DF2": -0.17, "ωB97M-V": -0.45, "r²SCAN+rVV10 on a finer k-mesh": -0.28}, "agreement": "The slab's 5 methods with dispersion agree on the sign, and span 0.33 eV, or 118% of r²SCAN+rVV10's value."}, {"quantity": "reaction energy with the by-product in the gas, from the reactants apart", "eV": {"r²SCAN+rVV10": 0.07, "HSE06-D3(BJ)": -0.22, "optB88-vdW": -0.09, "rev-vdW-DF2": 0.09, "ωB97M-V": 0.02, "r²SCAN+rVV10 on a finer k-mesh": 0.07}, "agreement": "The slab's 5 methods with dispersion disagree on the sign, and span 0.31 eV, about a value near zero."}, {"quantity": "the same, with the product in its settled form", "eV": {"r²SCAN+rVV10": -0.34, "HSE06-D3(BJ)": -0.63, "optB88-vdW": -0.51, "rev-vdW-DF2": -0.35, "ωB97M-V": -0.46, "r²SCAN+rVV10 on a finer k-mesh": -0.34}, "agreement": "The slab's 5 methods with dispersion agree on the sign, and span 0.29 eV, or 85% of r²SCAN+rVV10's value."}, {"quantity": "desorption energy of the by-product, which includes the surface's relaxation afterwards, with no barrier searched for", "eV": {"r²SCAN+rVV10": 0.36, "HSE06-D3(BJ)": 0.29, "optB88-vdW": 0.39, "rev-vdW-DF2": 0.26, "ωB97M-V": 0.48, "r²SCAN+rVV10 on a finer k-mesh": 0.36}, "agreement": "The slab's 5 methods with dispersion agree on the sign, and span 0.22 eV, or 61% of r²SCAN+rVV10's value."}], "notes": ["HSE06-D3(BJ)'s values are less sure, since the program warned of the saddle and the path's end (dispersion reference change)."], "states": [{"state": "the saddle", "is": "a saddle", "energy_eV": 0.15, "lengths_Å": {"H80–N92": 1.3, "Hf89–Si52": 4.49, "Si52–H80": 1.89, "Hf89–N92": 2.15}, "angles_deg": {"Si52–H80–N92": 165, "Hf89–N92–H80": 107, "H80–Si52–Hf89": 21, "N92–Hf89–Si52": 40}, "imaginary_wavenumber_per_cm": 945, "bonded_neighbours_Å": {"Si52": "H80 1.89, Si43 2.38, Si44 2.39, Si49 2.43", "H80": "N92 1.30, Si52 1.89", "Hf89": "N116 2.00, N104 2.03, N128 2.03, N92 2.15, C115 2.85", "N92": "H80 1.30, C93 1.47, C91 1.48, Hf89 2.15"}, "loewdin_charges_e": {"Si52": -0.25, "H80": 0.14, "Hf89": 1.32, "N92": -0.37, "mean of all atoms": 0.03}, "gap_eV": {"r²SCAN+rVV10": 1.52, "HSE06-D3(BJ)": 1.97}, "dipole_e_Å": 1.28}, {"state": "the path's end", "is": "a minimum", "energy_eV": -0.28, "lengths_Å": {"H80–N92": 1.02, "Hf89–Si52": 3.1, "Si52–H80": 2.8, "Hf89–N92": 2.35}, "bonded_neighbours_Å": {"Si52": "Si43 2.41, Si44 2.43, Si49 2.43, Hf89 3.10", "H80": "N92 1.02", "Hf89": "N104 2.02, N116 2.04, N128 2.07, N92 2.35, Si52 3.10", "N92": "H80 1.02, C93 1.48, C91 1.49, Hf89 2.35"}, "loewdin_charges_e": {"Si52": -0.35, "H80": 0.31, "Hf89": 1.26, "N92": -0.34, "mean of all atoms": 0.03}, "gap_eV": {"r²SCAN+rVV10": 1.52, "HSE06-D3(BJ)": 1.96}, "dipole_e_Å": 1.12}, {"state": "the surface after the step", "is": "a minimum", "lengths_Å": {"Hf89–Si52": 2.8}, "bonded_neighbours_Å": {"Si52": "Si43 2.39, Si44 2.39, Si49 2.43, Hf89 2.80", "Hf89": "N116 1.98, N128 2.01, N104 2.04, C117 2.70, Si52 2.80"}, "loewdin_charges_e": {"Si52": -0.33, "Hf89": 1.21, "mean of all atoms": 0.04}, "gap_eV": {"r²SCAN+rVV10": 1.53, "HSE06-D3(BJ)": 1.97}, "band_edges_from_the_vacuum_eV": {"r²SCAN+rVV10": {"highest_filled": -3.73, "lowest_empty": -2.2}, "HSE06-D3(BJ)": {"highest_filled": -4.02, "lowest_empty": -2.05}}, "dipole_e_Å": 0.97}, {"state": "the settled product", "bonded_neighbours_Å": {"Si52": "Si43 2.36, Si44 2.37, Si49 2.38, Hf89 2.91", "Hf89": "N128 2.02, N104 2.05, N116 2.05, N73 2.39, Si52 2.91"}, "loewdin_charges_e": {"Si52": -0.33, "Hf89": 1.28, "mean of all atoms": 0.04}, "gap_eV": {"r²SCAN+rVV10": 1.54, "HSE06-D3(BJ)": 1.98}, "dipole_e_Å": 0.73}], "notes_on_the_results": {"doubts": ["Another proposed path, which might be lower, came to nothing in DFT. The path has a hump, at which no saddle was found.", "In the saddle the molecule comes within 2.5 Å of its periodic image, so the values are those of a crowded layer."]}}], "other_sorts_that_were_searched": [{"sort": "a swap of its NEtMe for the hydrogen of the face's Si–H", "equation": "Si–H* + Hf(NEtMe)₄ → Si–NEtMe* + HfH(NEtMe)₃", "outcome": "The potential ranked it behind those above, so DFT didn't follow it."}], "rates": {"about": "Rates are by transition-state theory, from each named method's energies on r²SCAN+rVV10's structures, with a value for each temperature. The spread is the range of the methods' logarithms. rev-vdW-DF2 and optB88-vdW are close kin, so their agreement shows little. Gases are ideal, with their translation, rigid rotation, symmetry number and spin. Calculated vibrations are r²SCAN+rVV10's harmonic ones, of the whole molecule and of the surface's light atoms that it engages. A small imaginary one counts as real, and any under 50 cm⁻¹ is raised to that. Estimated vibrations come from a rule of ours, which turns a gas's rigid motions into soft vibrations and is fitted to calculated ones, so their prefactors are only typical ones. On 919 calculated states, most of them outside that fit, it misses the free energy's thermal part by 12% on average (about 13-fold in a rate at 280 °C), and by far more with bulky ligands, so it's shifted to match a like calculated state where there is one. Every site is taken to cover 0.2 nm², to match the calculated one, to ignore its neighbours and to trap each molecule that strikes it while it's empty. Desorption follows from that by detailed balance. “At once” marks a constant over kT/h, about 10¹³ s⁻¹, where this theory fails and no spread is given. A reaction's rate is how fast an unreacted site is converted for good, if that were its only reaction. A product can fall back until its by-product leaves, or until a further step uses it up, which is assumed to take a second. Only the time that a site spends unreacted is counted, so a rate can exceed that step's. The rate includes the wait for a molecule, so it can't exceed the collisions, and methods that all reach that limit may still differ on the barrier. Tunnelling, other conformers and a weakly bound molecule's free gliding are left out, so the spread isn't the whole error. These are single steps on an ideal face, and not rates of growth.", "celsius": [150, 250, 350, 450], "gas_pressure_Pa": 10, "log10_collisions_with_a_site_per_second": [4.1, 4.1, 4.0, 4.0], "the_whole_molecule": {"vibrations": "calculated", "entropy_of_adsorption_J_per_mol_K_at_250_C_and_1_bar": -255, "desorption": {"log10_prefactor_per_second_at_250_C": 21.2, "arrhenius_activation_energy_eV_at_250_C": {"r²SCAN+rVV10": 0.87, "optB88-vdW": 1.1, "HSE06-D3(BJ)": 0.94, "ωB97M-V": 1.02}, "log10_rate_constant_per_second": {"r²SCAN+rVV10": [10.7, 12.7, "at once", "at once"], "rev-vdW-DF2": [12.2, "at once", "at once", "at once"], "optB88-vdW": [8.0, 10.5, 12.2, "at once"], "HSE06-D3(BJ)": [10.0, 12.1, "at once", "at once"], "ωB97M-V": [9.0, 11.4, 12.9, "at once"], "spread": [4.2, null, null, null]}}, "log10_share_of_sites_taken_if_it_did_not_react": {"r²SCAN+rVV10": [-6.6, -8.7, -10.1, -11.0], "rev-vdW-DF2": [-8.1, -9.9, -11.1, -11.9], "optB88-vdW": [-3.9, -6.5, -8.2, -9.4], "HSE06-D3(BJ)": [-5.9, -8.1, -9.6, -10.6], "ωB97M-V": [-4.9, -7.3, -8.9, -10.0], "spread": [4.2, 3.4, 2.9, 2.5]}}, "reactions": [{"equation": "N–H* + Hf(NEtMe)₄ → N–Hf(NEtMe)₃* + HNEtMe", "vibrations": "calculated", "over_its_transition_state_from_the_bound_molecule": {"log10_prefactor_per_second_at_250_C": 12.2, "arrhenius_activation_energy_eV_at_250_C": {"r²SCAN+rVV10": 0.23, "rev-vdW-DF2": 0.22, "optB88-vdW": 0.25, "HSE06-D3(BJ)": 0.22, "ωB97M-V": 0.31}, "log10_rate_constant_per_second": {"r²SCAN+rVV10": [9.4, 10.0, 10.3, 10.6], "rev-vdW-DF2": [9.5, 10.0, 10.4, 10.6], "optB88-vdW": [9.3, 9.8, 10.2, 10.5], "HSE06-D3(BJ)": [9.5, 10.0, 10.4, 10.6], "ωB97M-V": [8.5, 9.2, 9.7, 10.0], "spread": [1.0, 0.8, 0.7, 0.6]}}, "log10_reverse_rate_constant_per_second": {"r²SCAN+rVV10": [7.5, 8.6, 9.4, 10.0], "rev-vdW-DF2": [8.1, 9.1, 9.8, 10.3], "optB88-vdW": [7.6, 8.7, 9.5, 10.0], "HSE06-D3(BJ)": [7.4, 8.6, 9.4, 9.9], "ωB97M-V": [5.9, 7.3, 8.3, 9.0], "spread": [2.2, 1.8, 1.5, 1.3]}, "desorption_of_its_by_product": {"log10_rate_constant_per_second": {"r²SCAN+rVV10": [12.4, "at once", "at once", "at once"], "rev-vdW-DF2": ["at once", "at once", "at once", "at once"], "optB88-vdW": [12.3, "at once", "at once", "at once"], "HSE06-D3(BJ)": ["at once", "at once", "at once", "at once"], "ωB97M-V": [11.3, 12.9, "at once", "at once"]}}, "log10_chance_that_a_colliding_molecule_reacts_before_it_leaves": {"r²SCAN+rVV10": [-1.3, -2.8, -3.7, -4.4], "rev-vdW-DF2": [-2.7, -3.9, -4.7, -5.3], "optB88-vdW": [0.0, -0.8, -2.0, -3.0], "HSE06-D3(BJ)": [-0.6, -2.1, -3.2, -3.9], "ωB97M-V": [-0.7, -2.2, -3.3, -4.0], "spread": [2.7, 3.1, 2.7, 2.3]}, "log10_rate_per_site_per_second_if_it_were_the_only_reaction": {"r²SCAN+rVV10": [2.8, 1.3, 0.3, -0.4], "rev-vdW-DF2": [1.4, 0.1, -0.7, -1.3], "optB88-vdW": [4.1, 3.3, 2.0, 1.0], "HSE06-D3(BJ)": [3.5, 2.0, 0.8, 0.0], "ωB97M-V": [3.4, 1.9, 0.8, 0.0], "spread": [2.7, 3.2, 2.7, 2.3]}}, {"equation": "Si–H* + Hf(NEtMe)₄ → Si–Hf(NEtMe)₃* + HNEtMe", "vibrations": "calculated and estimated", "over_its_transition_state_from_the_bound_molecule": {"log10_prefactor_per_second_at_250_C": 12.2, "log10_rate_constant_per_second": {"r²SCAN+rVV10": [0.0, 2.3, 3.9, 5.0], "rev-vdW-DF2": [1.4, 3.4, 4.8, 5.9], "optB88-vdW": [0.4, 2.7, 4.2, 5.3], "HSE06-D3(BJ)": [1.2, 3.3, 4.7, 5.8], "ωB97M-V": [-3.3, -0.4, 1.6, 3.1], "spread": [4.7, 3.8, 3.2, 2.8]}}, "log10_rate_per_site_per_second_if_it_were_the_only_reaction": {"r²SCAN+rVV10": [-6.6, -6.4, -6.2, -6.0], "rev-vdW-DF2": [-6.8, -6.5, -6.2, -6.1], "optB88-vdW": [-3.5, -3.8, -4.0, -4.1], "HSE06-D3(BJ)": [-4.7, -4.8, -4.8, -4.9], "ωB97M-V": [-8.3, -7.7, -7.3, -6.9], "spread": [4.8, 3.9, 3.3, 2.8]}}]}, "notes_on_the_results": {"doubts": ["The bound molecule comes within 3.0 Å of its periodic image, so its energy includes that contact."]}, "run_times": ["placing of the adsorbate's starts, by geometry alone: 14 s on 4 vCPUs (Intel Xeon).", "relaxations with a learned potential, and not DFT, 2 runs (137 atoms): 3 to 60 s each on one shared H100.", "anneals by molecular dynamics, and relaxations with a learned potential, and not DFT, 3 runs (124 to 137 atoms): 36 to 57 s each on one shared H100.", "search for poses with the learned potential PET-MAD-S 1.6.0 and D3 (137 atoms): 1,705 s on 16 vCPUs (Intel Xeon).", "r²SCAN+rVV10 relaxation, with the learned potential PET-MAD choosing the steps, 16 runs (88 to 137 atoms): 60 to 581 s each on 16 vCPUs (AMD EPYC, Intel Xeon).", "r²SCAN+rVV10 single point, with a search for lower electronic states, 20 runs (88 to 137 atoms): 85 to 1,564 s each on 16 vCPUs (AMD EPYC, Intel Xeon).", "r²SCAN+rVV10 relaxation of a molecule in the DFT code, with the learned potential PET-MAD choosing the steps (49 atoms): 45 s on 16 vCPUs (AMD EPYC).", "r²SCAN+rVV10 single point of a molecule in the DFT code, with a search for lower electronic states, 2 runs (49 atoms): 56 to 69 s each on 16 vCPUs (AMD EPYC).", "search for the step's paths with the learned potential PET-MAD and D3(BJ), 3 runs (137 atoms): 5,002 to 8,848 s each on 16 vCPUs (AMD EPYC, Intel Xeon).", "first guesses at the step's saddles with the learned potential PET-MAD and D3(BJ), 3 runs (137 atoms): 472 to 1,189 s each on 16 vCPUs (AMD EPYC, Intel Xeon).", "searches for saddles and their ends with a learned potential, and not DFT, 9 runs (137 atoms): 19 to 712 s each on one shared H100.", "turning groups about their bonds, with no energies, 3 runs: 4 to 6 s each on 4 vCPUs (AMD EPYC, Intel Xeon).", "checks of the proposed structures with the learned potential PET-MAD and D3(BJ), 3 runs (137 atoms): 361 to 717 s each on 8 vCPUs (AMD EPYC, Intel Xeon).", "r²SCAN+rVV10 search for saddles and their ends in the DFT code, with the learned potential PET-MAD choosing the steps, 2 runs (137 atoms): 873 to 5,118 s each on 32 vCPUs (Intel Xeon).", "r²SCAN+rVV10 relaxation of a molecule in the DFT code, with the learned potential PET-MAD choosing the steps, 2 runs (13 atoms): 25 to 52 s each on 8 vCPUs (AMD EPYC).", "r²SCAN+rVV10 single point of a molecule in the DFT code, with a search for lower electronic states, 4 runs (13 atoms): 26 to 66 s each on 8 vCPUs (AMD EPYC, Intel Xeon).", "rev-vdW-DF2 single point of a molecule in the DFT code, with a search for lower electronic states (49 atoms): 45 s on 16 vCPUs (AMD EPYC).", "optB88-vdW single point of a molecule in the DFT code, with a search for lower electronic states (49 atoms): 45 s on 16 vCPUs (AMD EPYC).", "HSE06-D3(BJ) single point of a molecule in the DFT code, with a search for lower electronic states (49 atoms): 106 s on 16 vCPUs (AMD EPYC).", "ωB97M-V single point of a molecule in the DFT code, with a search for lower electronic states (49 atoms): 262 s on 16 vCPUs (AMD EPYC).", "rev-vdW-DF2 single point of a molecule in the DFT code, with a search for lower electronic states, 2 runs (13 atoms): 19 s each on 8 vCPUs (AMD EPYC).", "optB88-vdW single point of a molecule in the DFT code, with a search for lower electronic states, 2 runs (13 atoms): 21 to 24 s each on 8 vCPUs (AMD EPYC).", "HSE06-D3(BJ) single point of a molecule in the DFT code, with a search for lower electronic states, 2 runs (13 atoms): 24 to 27 s each on 8 vCPUs (AMD EPYC).", "ωB97M-V single point of a molecule in the DFT code, with a search for lower electronic states, 2 runs (13 atoms): 60 to 61 s each on 8 vCPUs (AMD EPYC).", "rev-vdW-DF2 single point, with a search for lower electronic states, 4 runs (88 to 137 atoms): 68 to 453 s each on 16 vCPUs (AMD EPYC, Intel Xeon).", "optB88-vdW single point, with a search for lower electronic states, 4 runs (88 to 137 atoms): 61 to 169 s each on 16 vCPUs (AMD EPYC, Intel Xeon).", "HSE06-D3(BJ) single point, with a search for lower electronic states, 4 runs (88 to 137 atoms): 553 to 745 s each on 16 vCPUs (AMD EPYC, Intel Xeon).", "ωB97M-V single point, with a search for lower electronic states, 3 runs (88 to 137 atoms): 1,412 to 4,484 s each on 16 vCPUs (AMD EPYC, Intel Xeon).", "rev-vdW-DF2 single points on 4 structures in the DFT code, with a search for lower electronic states, 2 runs (137 atoms): 337 to 921 s each on 16 vCPUs (AMD EPYC, Intel Xeon).", "optB88-vdW single points on 4 structures in the DFT code, with a search for lower electronic states, 2 runs (137 atoms): 332 to 605 s each on 16 vCPUs (AMD EPYC, Intel Xeon).", "HSE06-D3(BJ) single points on 4 structures in the DFT code, with a search for lower electronic states, 2 runs (137 atoms): 1,998 to 5,323 s each on 16 vCPUs (AMD EPYC, Intel Xeon).", "a run of the DFT code that needed more memory, 3 runs (124 atoms): 1,626 to 2,648 s each on 16 vCPUs (AMD EPYC).", "ωB97M-V single points on 4 structures in the DFT code, with a search for lower electronic states, 2 runs (137 atoms): 5,935 to 6,417 s each on 32 vCPUs (AMD EPYC).", "r²SCAN+rVV10 single points on 4 structures in the DFT code, with a search for lower electronic states, 2 runs (137 atoms): 1,130 to 1,741 s each on 16 vCPUs (AMD EPYC).", "ωB97M-V single point, with a search for lower electronic states (124 atoms): 2,769 s on 32 vCPUs (Intel Xeon).", "r²SCAN+rVV10 force constants by finite differences in the DFT code, 20 runs (49 to 137 atoms): 203 to 7,860 s each on 16 vCPUs (AMD EPYC, Intel Xeon).", "r²SCAN+rVV10 force constants by finite differences in the DFT code (13 atoms): 271 s on 8 vCPUs (AMD EPYC)."]}